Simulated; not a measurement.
{"formula": "Na8As2Te", "space_group": "Immm", "property": "refractive index and optical absorption", "method": {"name": "r²SCAN+rVV10 by independent particles, moved to HSE06's gap, without excitons, local fields, phonons or spin–orbit coupling", "program": "dft", "known_error": "In our tests on 54 crystals with direct gaps over 1.2 eV, it missed the refractive index measured below the gap by 3% on average, while Abbe numbers were about a quarter too high, and absorption near the edge was often only half the measured."}, "notes": ["If p, d or f levels of Te form a band edge, spin–orbit coupling mixes them, which can shrink the spread between polarisations.", "The remaining notes are on the crystal's structure and ground state.", "Without spin–orbit coupling, a narrow gap in r²SCAN+rVV10 of a compound of Sb, Te, Hg or Tl can be too wide as well as too narrow."], "caution": "Some of these results are doubtful; see the notes after them.", "structure": {"cell": {"a": 4.916, "b": 7.331, "c": 14.881}, "sites": [["Na", "4g", 0, 0.2998, 0], ["Na", "4i", 0, 0, 0.1706], ["Na", "8l", 0, 0.2241, 0.3378], ["As", "4j", 0.5, 0, 0.3199], ["Te", "2b", 0, 0.5, 0.5]], "relaxed_in": "r²SCAN+rVV10", "starting_structure": "a calculated one from the Alexandria database"}, "values": {"refractive_index_at_long_wavelengths": 2.57, "electronic_permittivity": 6.62, "refractive_index_at_589_nm": 2.93, "refractive_index_at_589_nm_by_polarisation": {"along a": 2.84, "along b": 3.0, "along c": 2.96}, "birefringence_at_long_wavelengths": 0.088, "birefringence_at_589_nm": 0.167, "abbe_number": null, "onset_of_direct_absorption_at_1_per_μm_eV": 1.24, "onset_above_band_gap_eV": 0.27, "onset_of_direct_absorption_at_10_per_μm_eV": 2.42, "direct_absorption_at_589_nm_per_μm": 6.3, "efficiency_of_an_ideal_solar_cell_0.5_μm_thick_by_direct_absorption_percent": 24.9}, "ground_state": {"method": "r²SCAN+rVV10", "program": "dft", "energy_above_hull_meV_per_atom": 19, "magnetic_order": "none"}, "notes_on_the_results": {"notes": ["Every transition is moved up by 0.11 eV, which makes the least direct gap 1.02 eV, as in HSE06. The band gap in HSE06 is 0.97 eV, and without phonons nothing is absorbed between the two.", "The transition across r²SCAN+rVV10's least direct gap, at Γ, is allowed: its Kane energy 2|p|²/m is 1.67 eV, as a mean over polarisations (5.0 along a, 0.00 along b and 0.00 along c).", "Some polarisation reaches 1 per μm at 1.07 eV, and at 1.43 eV all of them do, a spread of 0.36 eV. By axis, it is first reached at 1.07 eV along a, 1.25 eV along b and 1.43 eV along c.", "Up to 8 eV, the mean ε₂, smoothed by 0.1 eV, has peaks of 10 at 3.3 eV and 8.4 at 5.2 eV.", "Light of 589 nm lies above the direct gap, so the index there is the real part of a complex one, which we haven't tested and which can change fast with the wavelength. The mean index rises by 0.3711 from 656 to 486 nm, for an Abbe number of 5.2, which doesn't count, since the crystal absorbs at or near those wavelengths.", "Sunlight (AM1.5G) offers 50.0 mA/cm² above the band gap of 0.97 eV, of which a film 500 nm thick on a mirror, with no reflection at its front, absorbs 40.1 by direct transitions. With only the radiative loss of a perfect absorber with that gap, a film's efficiency would be 24.9%.", "The onsets share the error of HSE06's gap. In our tests on 27 semiconductors to which it gave under 1 eV, HSE06 missed the measured gap by 0.2 eV on average."]}, "run_times": {"this_property": ["HSE06 single point (11 atoms, 72 k-points): 29 s on 16 vCPUs (Intel Xeon).", "r²SCAN+rVV10 single point with independent-particle optics (11 atoms, 135 k-points, 109 bands, k·p interpolation between the k-points): 86 s on 4 vCPUs (Intel Xeon).", "r²SCAN+rVV10 single point with independent-particle optics (11 atoms, 135 k-points, 1 k-point for the optics, 17 empty bands): 46 s on 4 vCPUs (Intel Xeon).", "Together these used 17 vCPU-minutes."]}}